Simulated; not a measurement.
{"formula": "C6H4Cl2N2O2", "space_group": "P2_1/c", "property": "relaxed structure and formation energy", "method": {"name": "r²SCAN+rVV10", "program": "dft", "known_error": "On molecular and organic crystals with hydrogen in our tests, none with a Hubbard U, it put 14 formation energies 0.1 eV per atom below their measured enthalpies, and made volumes 5% too small, on average. Its competing phases and elements may have used any of our builds. Put on one zero, their energies agreed within 0.13 meV per atom in nine of ten, but about one magnetic run in fifty ended in another state."}, "notes": ["The hull is built from a list of measured and predicted phases of these elements, in the same method. Most of those were relaxed by a learned potential and then loosely by DFT, which in a few left the potential's cell as it was.", "The formation energy leaves out zero-point energy, which matters with so much hydrogen, and in our tests those of compounds rich in N–H bonds lay 0.06 to 0.19 eV per atom below their measured enthalpies.", "The cohesive energy is relative to free atoms, and not to free molecules.", "An organic compound can lie far above the hull and still keep, since its bonds change only over high barriers.", "The groups are judged by their atoms' distances, and leave out bonds to metals.", "A label such as C1 counts that element's sites, in the structure's order.", "The formation energy is relative to graphite, H₂ molecules, O₂ molecules, N₂ molecules and Cl₂ molecules.", "Our list of phases has no other structure of this formula, so none was compared."], "caution": "Some of these results are doubtful; see the notes after them.", "values": {"formation_energy_eV_per_atom": -0.152, "energy_above_hull_meV_per_atom": 400, "cohesive_energy_eV_per_atom": 4.75, "band_gap_eV": 1.81, "gap_is_direct": false, "least_direct_gap_eV": 1.83, "density_g_per_cm3": 1.84, "volume_Å3_per_atom": 11.65, "magnetic_order": "none", "covalent_groups_of_non_metals_per_formula_unit": {"C6H4Cl2N2O2": 1}, "dimensions_of_bonding": 0, "is_polar": false, "nearest_neighbours_Å": {"H–N": 1.01, "C–H": 1.08, "O–N": 1.24, "C–N": 1.34, "C–C": 1.37, "C–Cl": 1.72}, "neighbours": {"C1 and C2": "2 C at 1.37 to 1.41 Å (118 to 121° apart) and 1 Cl at 1.72 Å", "C3 and C4": "1 H at 1.08 Å and 2 C at 1.37 to 1.41 Å (C–C–C 121 to 122°)", "C5 and C6": "2 C at 1.40 to 1.43 Å and 1 N at 1.34 to 1.41 Å", "H1 and H2": "1 C at 1.08 Å", "H3": "1 N at 1.01 Å, facing 1 O at 2.09 Å (N–H···O 173°)", "H4": "1 N at 1.01 Å, facing 1 O at 1.96 Å (N–H···O 122°)", "O1 and O2": "1 N at 1.24 Å", "N1": "2 O at 1.24 Å (121° apart) and 1 C at 1.41 Å", "N2": "2 H at 1.01 Å (120° apart) and 1 C at 1.34 Å", "Cl1 and Cl2": "1 C at 1.72 Å"}, "lowest_mixture_of_other_formulas": [{"formula": "NH4Cl", "space_group": "P-43m", "share_of_atoms": 0.375, "formation_energy_eV_per_atom": -0.706, "structure_is_from": "the Materials Project"}, {"formula": "C", "share_of_atoms": 0.292}, {"formula": "CO2", "space_group": "Pa-3", "share_of_atoms": 0.188, "formation_energy_eV_per_atom": -1.384, "structure_is_from": "the Materials Project"}, {"formula": "C2Cl6", "space_group": "Pnma", "share_of_atoms": 0.083, "formation_energy_eV_per_atom": -0.301, "structure_is_from": "the Materials Project"}, {"formula": "N2", "space_group": "P4_2/mnm", "share_of_atoms": 0.062, "formation_energy_eV_per_atom": -0.047, "structure_is_from": "the Materials Project"}], "energy_above_that_mixture_meV_per_atom": 400}, "structure": {"cell": {"a": 7.379, "b": 9.41, "c": 12.332, "beta": 119.47}, "sites": [["C", "4e", 0.1793, 0.1338, 0.4658], ["C", "4e", 0.1855, 0.0511, 0.372], ["C", "4e", 0.2392, 0.0722, 0.5789], ["C", "4e", 0.25, 0.5877, 0.8932], ["C", "4e", 0.3104, 0.5684, 0.103], ["C", "4e", 0.3181, 0.6541, 0.0099], ["H", "4e", 0.2342, 0.1313, 0.6523], ["H", "4e", 0.2555, 0.6478, 0.8202], ["H", "4e", 0.3875, 0.6611, 0.4522], ["H", "4e", 0.438, 0.6616, 0.6066], ["O", "4e", 0.3653, 0.5428, 0.3024], ["O", "4e", 0.4344, 0.7538, 0.7484], ["N", "4e", 0.3733, 0.6213, 0.2236], ["N", "4e", 0.3845, 0.7114, 0.5241], ["Cl", "4e", 0.0981, 0.1916, 0.9393], ["Cl", "4e", 0.1148, 0.1231, 0.2284]], "relaxed_in": "r²SCAN+rVV10", "before_relaxation": {"source": "a measured one from the Crystallography Open Database", "space_group": "P2_1/c", "cell": {"a": 7.573, "b": 9.094, "c": 12.978, "beta": 119.27}, "sites": [["C", "4e", 0.189, 0.1401, 0.4711], ["C", "4e", 0.1956, 0.0563, 0.3813], ["C", "4e", 0.2415, 0.0744, 0.5763], ["C", "4e", 0.2524, 0.5873, 0.8984], ["C", "4e", 0.3019, 0.5725, 0.0955], ["C", "4e", 0.3103, 0.6588, 0.0068], ["H", "4e", 0.239, 0.121, 0.635], ["H", "4e", 0.251, 0.635, 0.838], ["H", "4e", 0.376, 0.646, 0.455], ["H", "4e", 0.401, 0.677, 0.589], ["O", "4e", 0.3496, 0.5594, 0.2848], ["O", "4e", 0.4092, 0.7339, 0.7261], ["N", "4e", 0.3568, 0.6349, 0.2082], ["N", "4e", 0.3682, 0.6985, 0.5159], ["Cl", "4e", 0.1152, 0.177, 0.9492], ["Cl", "4e", 0.1308, 0.1359, 0.2461]]}}, "measured": ["The calculation began from the structure of COD 2009057 (doi:10.1107/S0108270199098698)."], "notes_on_the_results": {"notes": ["DFT reaches this structure both by itself and after a learned potential has taken the relaxation's first steps. No distortion of lower symmetry was looked for, except any that an order of spins or orbitals brings, so the crystal may be unstable against one.", "The strongest bonds, judged by their lengths, form separate C₆H₄O₂N₂Cl₂ groups, and the shortest contact between those is H–O at 2.09 Å. Between atoms other than H it is C–O at 2.87 Å.", "No moments survive from a start with parallel spins.", "The band gap is indirect, from a point near k = (0.5, 0.39, 0) to the zone-boundary point k = (0.5, 0, 0). At their nearest, the two edges' k-points lie 0.26 Å⁻¹ apart. The least direct gap lies at the zone-boundary point k = (0.5, 0, 0). Here k is in the reciprocal axes of the conventional cell.", "In our tests on crystals of molecules, so narrow a gap in r²SCAN+rVV10 was typically 25 to 40% narrower than HSE06's, which may itself be too narrow."]}, "run_times": {"relaxation_and_ground_state": ["The learned potential PET-MAD, first guess at the structure, which DFT may not use (64 atoms): 59 s on 4 vCPUs (AMD EPYC).", "r²SCAN+rVV10 single point, 2 runs (64 atoms, 12 k-points, spin-polarised): 9 to 11 s each on 16 vCPUs (AMD EPYC).", "r²SCAN+rVV10 relaxation, 5 runs (64 atoms): from 7 s (12 k-points, 2 steps) to 26 s (60 k-points, 2 steps) on 16 vCPUs, summing to 96 s.", "r²SCAN+rVV10 single point with band energies, 3 runs (64 atoms, 12 k-points): from 10 s (bands at 9 k-points) to 24 s (bands at 36 k-points) on 16 vCPUs, summing to 51 s.", "Together these used 48 vCPU-minutes."]}}